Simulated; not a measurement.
{"formula": "Ba2P2TeO9", "space_group": "P-1", "property": "point defect", "of": {"defect": "Cl on O's site", "site": ["O", "2i", 0.0366, 0.7083, 0.3494]}, "method": {"name": "r²SCAN supercell at one k-point, searched from several starting structures in PBEsol, relaxed in VASP, given its energies by single points in our DFT code, corrected for its size, and set against HSE06's band edges", "program": "VASP 6.6.1 for the supercells' structures, with our DFT code for their energies, our DFT code for the band edges and the permittivity, and pydefect 0.10.1 for the correction", "known_error": "Twenty donors' levels were 0.15 eV from measured ones on average, but the seven deeper than 0.1 eV were 0.4 off and the worst 1.4; formation energies were 0.5 eV off for Schottky and Frenkel pairs, nearly all in halides, and a like calculation of neutral oxygen vacancies was 0.8 eV off. All those tests but the oxygen vacancies' had VASP's energies for the supercells, and not our DFT code's. The cells weren't relaxed again in our DFT code, which would usually change the energies only slightly."}, "notes": ["The remaining notes are on the crystal's structure and ground state.", "The gap in r²SCAN is typically 20 to 30% too narrow, by our tests."], "caution": "Some of these results are doubtful; see the notes after them.", "values": {"host_band_gap_eV": 5.16, "stable_charges": [1], "further_charges_may_be_stable": true, "transition_levels": [], "formation_energy_with_fermi_level_at_valence_band_top_eV": {"+1": -0.68}, "formation_energy_with_fermi_level_in_mid_gap_eV": 1.9, "growth_for_these_energies": {"favours_the_defect": "most", "chemical_potentials_from_elements_at_0_K_eV": {"Cl": -1.2, "O": -1.65}, "in_equilibrium_with": ["Cl₂ gas at 1000 K and 1 bar", "elemental Te", "solid Ba₂P₂O₇ from the Materials Project"]}}, "structure": {"cell": {"a": 6.955, "b": 7.407, "c": 8.934, "alpha": 76.84, "beta": 80.1, "gamma": 75.66}, "sites": [["Ba", "2i", 0.1027, 0.3834, 0.2434], ["Ba", "2i", 0.3673, 0.8052, 0.4173], ["P", "2i", 0.1381, 0.1213, 0.6463], ["P", "2i", 0.3775, 0.5193, 0.8172], ["Te", "2i", 0.3525, 0.8883, 0.9555], ["O", "2i", 0.0366, 0.7083, 0.3494], ["O", "2i", 0.0687, 0.9352, 0.6745], ["O", "2i", 0.199, 0.5261, 0.94], ["O", "2i", 0.2767, 0.1104, 0.7763], ["O", "2i", 0.2799, 0.149, 0.4942], ["O", "2i", 0.3302, 0.5211, 0.6568], ["O", "2i", 0.3792, 0.0726, 0.0998], ["O", "2i", 0.4476, 0.6544, 0.1439], ["O", "2i", 0.4688, 0.6999, 0.8051]], "relaxed_in": "r²SCAN", "starting_structure": "a calculated one from the Materials Project"}, "ground_state": {"method": "r²SCAN", "program": "our DFT code", "energy_above_hull_meV_per_atom": 0, "magnetic_order": "none"}, "notes_on_the_results": {"notes": ["Charges from +1 to −1 were calculated, in a supercell of 84 atoms whose images lie 10.3 Å apart. There, at one mean-value k-point, away from Γ, VASP relaxed twelve defect structures with PBEsol, and then, with r²SCAN, the best at each charge that the defect held. A relaxation stops, often at its first step in the second functional, once it is predicted to gain under 4 meV more in the first or 8 meV in the second, and that gain is counted. One that runs out of steps may have up to 50 meV left. The size correction (after Kumagai and Oba) uses a static permittivity of 8.0 to 15.3 by axis. Of three sites it is on the one that is lowest at a charge of +1, by 0.30 and 0.79 eV in PBEsol. Its other charges were started only there, and on another site its levels may differ. Of the nine sites that O has, only three were calculated.", "Aligned by the mean electrostatic potential, HSE06's valence-band top lies 0.75 eV below r²SCAN's, and its conduction-band bottom 0.31 eV above r²SCAN's, whose gap is 4.10 eV with the supercell's settings. These values leave out spin–orbit coupling, which narrows the ground state's gap by 0.03 eV. Unless it is said below, a deep level stays put while those edges move, so its depth changes by that edge's shift.", "The formation energies and levels are from single points in our DFT code with r²SCAN, at the same k-point, on the structures that VASP relaxed: the perfect cell's and the defect's at charges of +1, 0 and −1. The elements' energies are our DFT code's too, as the chemical potentials are. The structures, the spins, the orbitals that decide which states count and the relaxation that follows a capture are VASP's. So are r²SCAN's own gap and band edges above.", "At a charge of +1, it has 1 P at 2.09 Å and 1 Ba at 2.99 Å, where O had 1 P at 1.52 Å and 1 Ba at 2.69 Å, and lies 0.5 Å off the site. At a charge of −1, it has 1 P at 2.08 Å and 1 Ba at 3.01 Å, where O had 1 P at 1.52 Å and 1 Ba at 2.69 Å, and lies 0.6 Å off the site, and 2 O atoms have moved 0.8 Å off their sites.", "The following capture's numbers are only for information, and aren't settled, since the energy of one of its two charges isn't. At a charge of −1 the defect can capture a hole from the valence-band top, which frees 3.04 eV. The atoms then move, by 11.3 amu^½ Å in mass-weighted distance, and give 1.20 eV to phonons, so the emission peaks at 1.83 eV. Of that relaxation, 0.33 eV is the correction for the cell's size, mostly for the ions' polarisation beyond it. The motion and its forces are only those within the cell. By the forces that set off that motion, the phonons' mean energy is 48 meV, and so the Huang–Rhys factor is 25. That makes the band 0.57 eV wide at half its height in the cold, and 0.66 eV at 300 K. The two states' parabolas cross 0.70 eV up, which is the classical barrier to capture without light. Any error in HSE06's gap passes into these energies. This capture is at the level (0/−1), 3.04 eV above the valence-band top and 2.12 eV below the conduction-band bottom. That isn't among the levels above, since the state at a charge of 0 misses being stable by 0.43 eV where it comes nearest. In that state, with one unpaired electron and 55% of the atoms' spin on one Te, it has 1 P at 2.08 Å and 1 Ba at 3.01 Å, where O had 1 P at 1.52 Å and 1 Ba at 2.69 Å, and lies 0.6 Å off the site.", "At a charge of −1, but for the move of the conduction-band bottom to HSE06's, electrons are bound hardly more deeply than in the perfect crystal, if at all, and may lie on the host. So that charge isn't counted. Whether a charge more negative than +1 is stable isn't known, since that turns on an energy that this method can't give.", "These numbers aren't settled, and are only for information. With the Fermi level at the valence-band top, the formation energy came out at 3.21 eV at a charge of 0 and 6.25 eV at −1. Counted from the valence-band top, the runs put the level (+1/−1) at 3.46 eV.", "Cl₂ and O₂ are taken as no richer than at 1000 K and 1 bar, and all else is at 0 K. With the Fermi level less than 0.68 eV above the valence-band top its energy is below zero, so it would form until it had pushed the Fermi level back. The supercell's shape and volume were held, and the strain around this Cl reaches its images, so the formation energies may be too high or too low.", "Only the nearest neighbours are listed, so longer bonds may be left out. HSE06 often makes so wide a gap too narrow, by a few tenths of an eV or, in the widest, by over 2 eV, so levels may lie further from one edge or both than is given, and one just inside the true gap may be missed. The edges' error also passes into the formation energies of charged states, and of those with a shallow or localised carrier."]}, "run_times": {"this_property": ["Our DFT code, r²SCAN single point (28 atoms, 24 k-points): 24 s on 4 vCPUs (AMD EPYC).", "Our DFT code, HSE06 single point with band energies (28 atoms, 18 k-points, bands at 3 k-points): 4.6 min on 16 vCPUs (AMD EPYC).", "Our DFT code, r²SCAN single point with band energies (28 atoms, 48 k-points, bands at 4 k-points): 13 s on 16 vCPUs (AMD EPYC).", "Our DFT code, r²SCAN DFPT Γ-point phonons, permittivity and Born charges with their ground state (28 atoms, 24 k-points, further k-points of its own for the field's response): 83 s on 16 vCPUs (AMD EPYC).", "pydefect, finite-size charge corrections, 12 runs: 2 to 3 s each on 4 vCPUs (AMD EPYC), summing to 27 s.", "Our DFT code, r²SCAN single point, 4 runs (84 atoms, 1 k-point): from 27 s to 1.9 min (charged cell) on 4 vCPUs (Intel Xeon), summing to 5.0 min.", "Its runs, timed or not, include those on the perfect crystal, and any on an element, but not those behind its hull of competing phases."]}}